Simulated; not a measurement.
{"formula": "Ba2Zn3As2O2", "space_group": "I4/mmm", "property": "band gap under pressure", "method": {"name": "r²SCAN, from cells of slightly less and more volume with the shape and atoms relaxed, at 0 K", "program": "dft", "known_error": "In our tests of r²SCAN on nine mostly stiff crystals without moments, the gap's dE/d ln V was on average 1.0 eV from the measured one and its dE/dP 7 meV per GPa, though a soft crystal's error per GPa can be many times that."}, "notes": ["The remaining notes are on the crystal's structure and ground state.", "The gap of an oxide of Zn, Cd, In or tetravalent Sn in r²SCAN is often half the real one."], "caution": "Some of these results are doubtful; see the notes after them.", "structure": {"cell": {"a": 4.168, "c": 19.912}, "sites": [["Ba", "4e", 0, 0, 0.4113], ["Zn", "2a", 0, 0, 0], ["Zn", "4d", 0, 0.5, 0.25], ["As", "4e", 0, 0, 0.1752], ["O", "4c", 0, 0.5, 0]], "relaxed_in": "r²SCAN", "starting_structure": "a calculated one from the Materials Project"}, "values": {"gap_slope_with_pressure_meV_per_GPa": null, "gap_slope_with_log_volume_eV": null, "least_direct_gap_slope_with_log_volume_eV": null, "hydrostatic_bulk_modulus_GPa": 66.6}, "ground_state": {"method": "r²SCAN", "program": "dft", "energy_above_hull_meV_per_atom": 6, "band_gap_eV": 0.65, "magnetic_order": "none"}, "notes_on_the_results": {"notes": ["With 2% less and more volume (steps of 0.02 in ln V), and the shape and atoms relaxed, the pressure changes by +1.39 and −1.27 GPa, which is a bulk modulus of 66.6 GPa. Each 1% of volume changes a by 0.22% and c by 0.56%.", "The r²SCAN gap changes by −28 meV when squeezed and by −86 meV when stretched. Those make no single slope. The squeezed side alone gives a dE/d ln V of 1.41 eV and the stretched side −4.30, and neither counts as a result.", "The least direct gap changes by +32 meV when squeezed and by −130 meV when stretched. Those make no single slope. The squeezed side alone gives a dE/d ln V of −1.59 eV and the stretched side −6.49, and neither counts as a result."]}, "run_times": {"this_property": ["r²SCAN relaxation in a fixed cell, 5 runs (9 atoms, 243 k-points): from 7 s (1 step) to 12 s (3 steps) on 4 vCPUs (AMD EPYC), summing to 47 s.", "r²SCAN single point with band energies, 3 runs (9 atoms, 128 k-points): from 7 s (bands at 27 k-points) to 9 s (bands at 26 k-points) on 4 vCPUs (AMD EPYC), summing to 23 s.", "Together these used 4.7 vCPU-minutes."]}}